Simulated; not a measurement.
{"step": "MoO2I2* → MoOI2* + O*", "covered_by": "Zn*, 16 in the cell, or 14.3 a nm²", "face": "Mo(110)", "about": "Part of a network of reactions for the thermal atomic layer deposition of Mo on itself. The slab was cut from the crystal at rev-vdW-DF2's lattice (a = 3.149 Å), and is 6.7 Å thick, with its lowest 50% of atoms held. In rev-vdW-DF2's tests of this slab with Cl, CO and an adatom, a finer k-mesh than the energies' moved an energy of adsorption by up to 0.03 eV (1.5%), a wider cell (where the site was the same) by 0.02 eV (0.8%), and more held layers by 0.02 eV (0.9%), where the percentages are of those energies' mean size. ", "method": "Plane-wave PAW DFT in our DFT code. rev-vdW-DF2 made the structures and vibrations, from starts that learned potentials proposed, and r²SCAN+rVV10, optB88-vdW and RPBE are single points on those structures. optB88-vdW is close kin to rev-vdW-DF2, so their agreement shows little. RPBE has no dispersion, so it binds large fragments too weakly, to the slab and to each other. A star marks what is adsorbed. Energies are electronic, with no zero-point energy unless they say so. PET-MAD ran with D3 dispersion. The slab is Mo64, with its lowest 32 atoms held, in a cell of 1.12 nm² by 27.5 Å, with a dipole correction. Its k-mesh is 2×2 shifted for structures and 3×3 for energies, which are extrapolated from a Gaussian smearing of 0.2 eV. Each energy had a search for lower electronic states. rev-vdW-DF2's also tested for a magnet, and the other methods have spin only where it found one. In a bond or a structure the slab's atoms are marked (s) and the layer's (l), and z is from the slab's highest atom under the layer alone. Atoms count as bonded within 1.22 times the sum of their covalent radii plus 0.1 Å, and hollows of different stacking aren't told apart. Wavenumbers are with the slab held still, so by the reduced mass the stretch of a bond to one of its atoms is too low, by up to about half where that atom is much the lighter. The layer is held still too, so the stretch of a heavy atom's bond to one of its light atoms can be several times too low. The layer serves as the surface. Its atoms stay near their places in the lowest arrangement found in which all touch the slab, and none of the slab's moves by over about 1.8 Å. Each energy is taken against that layer alone. Whatever the equation names is added to the whole layer. Whether such a layer would form, or last at a process's temperature, isn't tested here. Each reactant and product is at its lowest found, in a cell of its own with the whole layer. But MoO2I2* was sought by landing the free molecule, so a lower form may lie behind a barrier. A path may pass through such a form, and the values still count from the given one.", "the_layer_alone_in_rev-vdW-DF2": {"copies_by_their_bonds": {"Zn to 4 Mo": 16}, "contacts_of_bonding_length_between_copies": {"Zn–Zn": 32}}, "search": "The learned potential PET-MAD began 36 scans and 80 guesses with the bonds half made, and refined the lowest. DFT tried 2 of its lowest paths, and a lower one may exist. Moves between sites are taken to be faster than the step.", "known_errors": ["Against 15 barriers of small molecules on Ru, Rh, Ir and NiAl, derived from measurements (three are those of functionals that match molecular beams, one of them RPBE), the mean absolute error was 0.41 eV (46% of the mean size) in rev-vdW-DF2, 0.50 (55%) in r²SCAN+rVV10, 0.35 (39%) in optB88-vdW and 0.16 (18%) in RPBE. On average rev-vdW-DF2 put the 7 from the gas 0.56 eV (77%) too low, the 5 splittings on the surface 0.29 eV (31%) too low and the 3 recombinations 0.28 eV (22%) too high. In rev-vdW-DF2, 29 differences between them of over 0.2 eV (0.87 on average) were 58% off, and 86% had the right sign. So rev-vdW-DF2 missed our pass mark (0.2 eV and 25%, with differences under 50% off and 85% right in sign). RPBE met it. Trends between faces are barely tested. No measured case had a halogen, a precursor or a large ligand, or was on Mo or a silicide.", "In all 26 whole reactions that were checked against tabulated enthalpies (of metal halides, carbonyls and RuO₄), all four methods put the way from the gaseous precursor to the film too far uphill, by a mean 1.6 to 1.9 eV a molecule (47% to 57% of the mean size). Their spread doesn't show this error, and how it's shared among the steps is unknown.", "That check is of clean faces. Among spectators only two values were checked, water's binding among O on Ru and CO's barrier to burning among O on Rh (with 0.44 of a layer, against the measured 0.5), and the mean absolute error was 0.18 eV (20% of the mean size) in rev-vdW-DF2, 0.33 (37%) in r²SCAN+rVV10, 0.18 (21%) in optB88-vdW and 0.27 (30%) in RPBE. These are too few for a pass.", "A lower arrangement may exist. A fragment that is no step's reactant has seldom had such a start.", "Of 161 random states and tops on covered faces, a search twice as long from another seed found one lower by over 0.1 eV for 29 (18%), by 1.12 eV at most, and only a higher one for 25. It found one for 1 of the 2 that had none.", "In 14 random cases with no spin in the narrower cells, VASP's r²SCAN+rVV10 gave the saddles' heights over their two ends within 0.008 eV of this program's on average (1.0% of their mean size), and 0.04 eV at worst."], "outcome": "The top is a saddle that was converged on DFT's forces, with a negative curvature along its mode. DFT relaxations from its two sides gave the structures before and after it. Those could stop at 0.05 eV/Å, so either may be a shelf and no true minimum. It's the highest point of a path of several stages, not all of which DFT followed.", "top_above_the_reactants_eV": {"covered": {"rev-vdW-DF2": 1.24, "r²SCAN+rVV10": 1.2, "optB88-vdW": 1.19, "RPBE": 1.04, "range": "0.20 eV, 17% of their mean size (0.05 eV without RPBE)"}, "clean": {"rev-vdW-DF2": 0.42, "r²SCAN+rVV10": 0.45, "optB88-vdW": 0.4, "RPBE": 0.38}}, "top_above_the_free_molecule_eV": {"covered": {"rev-vdW-DF2": -0.38, "r²SCAN+rVV10": -1.01, "optB88-vdW": -0.54, "RPBE": 1.12, "range": "2.13 eV, 279% of their mean size (0.63 eV without RPBE)", "signs": "differ, but only by RPBE's"}, "clean": {"rev-vdW-DF2": -5.86, "r²SCAN+rVV10": -6.55, "optB88-vdW": -5.74, "RPBE": -3.64}}, "rise_of_the_top_from_the_clean_face_eV": {"rev-vdW-DF2": 5.48, "r²SCAN+rVV10": 5.54, "optB88-vdW": 5.21, "RPBE": 4.76, "range": "0.78 eV, 15% of their mean size (0.33 eV without RPBE)", "signs": "agree"}, "rates": {"about": "By transition-state theory, at kT/h over the highest in free energy of the top and the two sides, with no tunnelling, diffusion or count of equivalent paths. Where two fragments meet, a constant is per site, and is to be multiplied by both coverages. The adsorbate's atoms vibrate harmonically on a rigid slab, with imaginary modes and those under 50 cm⁻¹ raised to that, which understates the entropy of what is loosely bound. They leave out the layer's own vibrations and the entropy of its arrangements. The products apart have no energy here, so no rise to them is counted.", "°C": [200, 300, 400], "forward": {"rev-vdW-DF2_zero_point_change_to_the_top_eV": -0.01, "rev-vdW-DF2_prefactor_over_the_top_at_300_°C_per_s": "2.2e+12", "log10_rate_constant_per_s": {"rev-vdW-DF2": [-0.7, 1.6, 3.2], "r²SCAN+rVV10": [-0.3, 1.9, 3.5], "optB88-vdW": [-0.2, 2.0, 3.6], "RPBE": [1.3, 3.3, 4.6], "range": [2.0, 1.7, 1.4], "range_without_RPBE": [0.5, 0.4, 0.4]}}, "from_the_gas": {"about": "Of an ideal gas that is trapped at every collision, and then either leaves or takes this step, on 15 sites a nm².", "collisions_per_site_and_s_at_10_Pa": [4100.0, 3800.0, 3500.0], "log10_chance_per_collision": {"rev-vdW-DF2": [-1.6, -2.2, -2.5], "r²SCAN+rVV10": [0.0, 0.0, 0.0], "optB88-vdW": [-0.3, -0.9, -1.4], "RPBE": [-17.6, -15.4, -13.8], "range": [17.6, 15.4, 13.8], "range_without_RPBE": [1.6, 2.2, 2.5]}}}, "in_rev-vdW-DF2": {"apart": {"MoO2I2*": "Mo to 3 Zn; I to 2 Zn (×2); O to 1 Zn (×2)"}, "along_the_path": {"before": {"eV_against_the_top_on_the_structures_mesh": -1.21, "parting_Mo1–O4_Å": 1.78, "bonded": "Mo to 1 Zn; I to 1 Zn (×2); O to 1 Zn"}, "top": {"eV_against_the_top_on_the_structures_mesh": 0.0, "parting_Mo1–O4_Å": 3.0, "bonded": "Mo to 2 Zn; I to 2 Zn; I to 1 Zn; O to 3 Zn"}, "after": {"eV_against_the_top_on_the_structures_mesh": -0.35, "parting_Mo1–O4_Å": 4.37, "bonded": "Mo to 3 Zn; O to 3 Zn; O to 1 Zn"}}, "at_the_top": {"bonds_to_the_slab_Å": {"Mo1–Zn(l)": [2.6, 2.93], "I2–Zn(l)": [2.97, 3.16], "I3–Zn(l)": [2.85], "O4–Zn(l)": [1.96, 1.97, 1.97]}, "own_bonds_Å": {"Mo1–I2": 2.76, "Mo1–I3": 2.7, "Mo1–O5": 1.67}, "bader_charge_e": -1.34, "bader_charges_e": {"Mo1": 1.25, "I2": -0.39, "I3": -0.36, "O4": -1.1, "O5": -0.73}, "work_function_eV": {"the_layer_alone": 4.59, "with_it": 4.82}, "moment_of_the_cell_μB": 1.03, "wavenumbers_cm-1": "28i 20 27 42 62 66 108 120 155 183 211 328 343 387 972", "structure_Å": "Mo1 0.00 0.00 4.51; I2 0.80 2.62 4.88; I3 2.37 -1.18 5.08; O4 -2.60 0.67 3.18; O5 -1.20 -0.71 5.43; Zn(l) -0.16 -1.20 2.22; Zn(l) -1.08 1.47 2.23; Zn(l) 0.66 4.26 2.19; Zn(l) 1.56 1.66 2.18; Zn(l) 2.49 -0.97 2.23; Zn(l) -4.00 1.71 2.26; Zn(l) -2.94 -1.03 2.26"}}, "doubts": ["Some of these results are doubtful; see the notes after them."], "notes_on_the_results": {"doubts": ["In rev-vdW-DF2 1 of 6 starts of MoO2I2* didn't stay as they were. The lowest of those became MoO2I* + I*, 0.41 eV below the given state, which may be short-lived.", "On PET-MAD 31 of 112 starts of MoO2I2* broke up, so it may split as it lands. Its state is only the lowest that stayed whole.", "On PET-MAD 109 of 112 starts of MoO2I2* on the clean face broke up, so it may split as it lands. Its state is only the lowest that stayed whole."]}, "run_times": ["a search for a fragment's layers with the learned potential PET-MAD (89 atoms): 1,170 s on 16 vCPUs (AMD EPYC).", "anneals by molecular dynamics, and relaxations with a learned potential, and not DFT (80 atoms): 114 s on one shared H100.", "relaxations with a learned potential, and not DFT (80 atoms): 1 s on one shared H100.", "rev-vdW-DF2 relaxation of a slab in our DFT code, 2 runs (80 atoms): 41 to 131 s each on 16 vCPUs (AMD EPYC, Intel Xeon).", "rev-vdW-DF2 single point on a slab in our DFT code, with a search for lower electronic states, 4 runs (80 to 85 atoms): 30 to 861 s each on 16 vCPUs (AMD EPYC, Intel Xeon).", "a search for a fragment's poses with the learned potential PET-MAD (85 atoms): 559 s on 16 vCPUs (AMD EPYC).", "a search for a step's saddles with the learned potential PET-MAD (85 atoms): 4,155 s on 16 vCPUs (Intel Xeon).", "rev-vdW-DF2 search for a saddle and its ends in our DFT code, with the learned potential PET-MAD choosing the steps (85 atoms): 9,405 s on 16 vCPUs (Intel Xeon).", "r²SCAN+rVV10 single point on a slab in our DFT code, with a search for lower electronic states, 2 runs (80 to 85 atoms): 274 to 1,381 s each on 16 vCPUs (Intel Xeon).", "optB88-vdW single point on a slab in our DFT code, with a search for lower electronic states, 2 runs (80 to 85 atoms): 66 to 347 s each on 16 vCPUs (AMD EPYC).", "RPBE single point on a slab in our DFT code, with a search for lower electronic states, 2 runs (80 to 85 atoms): 69 to 302 s each on 16 vCPUs (AMD EPYC).", "rev-vdW-DF2 force constants of an adsorbate by finite differences in our DFT code (85 atoms): 1,943 s on 16 vCPUs (Intel Xeon)."]}